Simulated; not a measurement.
{"formula": "NaBa4Sb3O12", "space_group": "Im-3m", "property": "formation and cohesive energy", "units": {"formation energy": "eV per atom", "cohesive energy": "eV per atom"}, "notes": ["The measured volume is a single paper's, mostly at room temperature, and other papers' can differ from it by 1 or 2%.", "These energies are for 0 K, without zero-point motion, and without spin–orbit coupling unless their method names it.", "The starting structure is a measured one from the Crystallography Open Database, with 20 atoms in the primitive cell.", "A method without structure_from relaxed the crystal itself. Its time sums all of its runs on this crystal, with any search of magnetic orders. A method with structure_from starts from that ground state, whose runs its time leaves out, and so does one with relaxed_again_from, which then relaxes the crystal by its own method. Runs on elements and free atoms, which many crystals share, are mostly left out too. Machines differ, so like runs' times can differ severalfold. K-points are counted before symmetry."], "calculated": {"the local density approximation": [{"method": "LDA", "program": "dft", "notes": ["Its PAW files were made for PBE, and in tests two programs' LDA formation energies typically differed by 0.01 eV per atom, and by 0.02 in oxides."], "values": {"formation energy": -2.472}, "volume_above_measured_percent": -3.3, "vCPU_hours": 0.073, "longest_run": "LDA relaxation (20 atoms, 32 k-points, 5 steps): 29 s on 4 vCPUs (Intel Xeon)"}], "GGAs": [{"method": "BLYP", "program": "dft", "values": {"formation energy": -2.103}, "volume_above_measured_percent": 8.5, "vCPU_hours": 0.097, "longest_run": "BLYP relaxation (20 atoms, 32 k-points, 7 steps): 45 s on 4 vCPUs (Intel Xeon)"}, {"method": "PBE", "program": "dft", "values": {"formation energy": -2.099}, "volume_above_measured_percent": 4.4, "vCPU_hours": 0.098, "longest_run": "PBE relaxation (20 atoms, 32 k-points, 6 steps): 34 s on 4 vCPUs (Intel Xeon)"}, {"method": "PBEsol", "program": "dft", "values": {"formation energy": -2.214}, "volume_above_measured_percent": 0.0, "vCPU_hours": 0.069, "longest_run": "PBEsol single point (20 atoms, 32 k-points, spin-polarised): 19 s on 4 vCPUs (Intel Xeon)"}, {"method": "revPBE", "program": "dft", "values": {"formation energy": -1.938}, "volume_above_measured_percent": 7.1, "vCPU_hours": 0.058, "longest_run": "revPBE relaxation (20 atoms, 32 k-points, 5 steps): 20 s on 4 vCPUs (AMD EPYC)"}, {"method": "RPBE", "program": "dft", "values": {"formation energy": -1.923}, "volume_above_measured_percent": 8.0, "vCPU_hours": 0.094, "longest_run": "RPBE relaxation (20 atoms, 32 k-points, 5 steps): 33 s on 4 vCPUs (Intel Xeon)"}], "GGAs with dispersion forces": [{"method": "PBE+D3", "program": "dft", "values": {"formation energy": -2.22}, "volume_above_measured_percent": 1.8, "vCPU_hours": 0.074, "longest_run": "PBE+D3 single point (20 atoms, 32 k-points, spin-polarised): 21 s on 4 vCPUs (Intel Xeon)"}, {"method": "revPBE+D3", "program": "dft", "values": {"formation energy": -2.159}, "volume_above_measured_percent": 2.2, "vCPU_hours": 0.082, "longest_run": "revPBE+D3 relaxation (20 atoms, 32 k-points, 5 steps): 34 s on 4 vCPUs (Intel Xeon)"}], "meta-GGAs": [{"method": "r²SCAN", "program": "dft", "values": {"formation energy": -2.37, "cohesive energy": 4.92}, "volume_above_measured_percent": 0.8, "vCPU_hours": 0.12, "longest_run": "r²SCAN relaxation (20 atoms, 32 k-points, 4 steps): 35 s on 4 vCPUs (Intel Xeon)"}, {"method": "r²SCAN+D3", "program": "dft", "values": {"formation energy": -2.433}, "volume_above_measured_percent": -0.4, "vCPU_hours": 0.1, "longest_run": "r²SCAN+D3 relaxation (20 atoms, 32 k-points, 4 steps): 32 s on 4 vCPUs (Intel Xeon)"}, {"method": "r²SCAN+D4", "program": "dft", "values": {"formation energy": -2.421}, "volume_above_measured_percent": 0.0, "vCPU_hours": 0.083, "longest_run": "r²SCAN+D4 single point with band energies (20 atoms, 32 k-points, bands at 19 k-points): 18 s on 4 vCPUs (Intel Xeon)"}, {"method": "r²SCAN+rVV10", "program": "dft", "values": {"formation energy": -2.452, "cohesive energy": 5.08}, "volume_above_measured_percent": -0.4, "vCPU_hours": 0.14, "longest_run": "r²SCAN+rVV10 single point (20 atoms, 32 k-points, spin-polarised): 29 s on 4 vCPUs (AMD EPYC)"}, {"method": "r²SCAN+rVV10, corrected for spin–orbit coupling", "program": "dft", "structure_from": "r²SCAN+rVV10", "spin_orbit_shift_from": {"formation energy": "r²SCAN+rVV10+SOC"}, "values": {"formation energy": -2.446}, "vCPU_hours": 0.13, "longest_run": "r²SCAN+rVV10+SOC single point with band energies (20 atoms, 3×3×3 k-mesh, bands at 6 k-points): 29 s on 16 vCPUs (Intel Xeon)"}, {"method": "r²SCAN, corrected for spin–orbit coupling", "program": "dft", "structure_from": "r²SCAN", "spin_orbit_shift_from": {"formation energy": "r²SCAN+SOC"}, "values": {"formation energy": -2.364}, "vCPU_hours": 0.14, "longest_run": "r²SCAN+SOC single point with band energies (20 atoms, 3×3×3 k-mesh, bands at 6 k-points): 32 s on 16 vCPUs (Intel Xeon)"}], "hybrid functionals": [{"method": "HSE06", "program": "dft", "values": {"formation energy": -2.172}, "volume_above_measured_percent": 0.3, "vCPU_hours": 1.0, "longest_run": "HSE06 relaxation (20 atoms, 3×3×3 k-mesh, 4 steps): 89 s on 16 vCPUs (Intel Xeon)"}, {"method": "HSE06+D3", "program": "dft", "values": {"formation energy": -2.334}, "volume_above_measured_percent": -2.9, "vCPU_hours": 0.95, "longest_run": "HSE06+D3 relaxation (20 atoms, 3×3×3 k-mesh, 4 steps): 2.0 min on 16 vCPUs (Intel Xeon)"}, {"method": "HSEsol", "program": "dft", "values": {"formation energy": -2.277}, "volume_above_measured_percent": -2.5, "vCPU_hours": 0.65, "longest_run": "HSEsol relaxation (20 atoms, 3×3×3 k-mesh, 5 steps): 94 s on 16 vCPUs (Intel Xeon)"}, {"method": "PBE0", "program": "dft", "values": {"formation energy": -2.197}, "volume_above_measured_percent": 0.2, "vCPU_hours": 0.6, "longest_run": "PBE0 relaxation (20 atoms, 3×3×3 k-mesh, 4 steps): 88 s on 16 vCPUs (Intel Xeon)"}, {"method": "r²SCAN0", "program": "dft", "values": {"formation energy": -2.374}, "volume_above_measured_percent": -1.5, "vCPU_hours": 1.3, "longest_run": "r²SCAN0 relaxation (20 atoms, 3×3×3 k-mesh, 5 steps): 3.5 min on 16 vCPUs (Intel Xeon)"}, {"method": "r²SCANh", "program": "dft", "values": {"formation energy": -2.371}, "volume_above_measured_percent": -0.2, "vCPU_hours": 1.0, "longest_run": "r²SCANh relaxation (20 atoms, 3×3×3 k-mesh, 4 steps): 2.5 min on 16 vCPUs (Intel Xeon)"}, {"method": "HSE06, corrected for spin–orbit coupling", "program": "dft", "structure_from": "HSE06", "spin_orbit_shift_from": {"formation energy": "r²SCAN+SOC"}, "values": {"formation energy": -2.166}, "vCPU_hours": 2.0, "longest_run": "HSE06+SOC single point with band energies (20 atoms, 3×3×3 k-mesh, bands at 1 k-point): 3.5 min on 32 vCPUs (AMD EPYC)"}]}, "without_a_value": [{"methods": ["B3LYP"], "why": "It ran, and gave no value of this that we count. Its report says: Elemental Sb couldn't be calculated in B3LYP, so there is no formation energy."}]}